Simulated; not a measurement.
{"formula": "Ba3TeO6", "space_group": "Fm-3m", "property": "elastic stiffness", "method": {"name": "r²SCAN, from the stresses under strains of about 1% with the atoms relaxed, at 0 K", "program": "dft", "known_error": "In our tests of r²SCAN on semiconductors and insulators without moments, the bulk modulus was typically 6% from the measured one (167 crystals), and the shear modulus 4%, mostly too high (57)."}, "notes": ["The constants are the independent ones, in Voigt's notation.", "The values leave out spin–orbit coupling.", "The remaining notes are on the crystal's structure and ground state.", "The gap in r²SCAN is typically 20 to 30% too narrow, by our tests."], "caution": "The crystal's structure or ground state is in some doubt; see the notes after the results.", "values": {"bulk_modulus_GPa": null, "shear_modulus_GPa": null, "young_modulus_GPa": null, "poisson_ratio": null, "elastically_stable": false, "elastic_constants_GPa": {"C11": 216, "C12": 44.2, "C44": -2.6}, "density_g_per_cm3": 6.12}, "structure": {"cell": {"a": 8.836}, "sites": [["Ba", "4a", 0, 0, 0], ["Ba", "8c", 0.25, 0.25, 0.25], ["Te", "4b", 0.5, 0.5, 0.5], ["O", "24e", 0.2819, 0, 0]], "relaxed_in": "r²SCAN", "starting_structure": "a calculated one from the Open Quantum Materials Database"}, "ground_state": {"method": "r²SCAN", "program": "dft", "energy_above_hull_meV_per_atom": 56, "magnetic_order": "none"}, "notes_on_the_results": {"notes": ["The crystal is mechanically unstable, and has no moduli: the strain ε₆ lowers its energy.", "The remaining notes are on the crystal's structure and ground state.", "The crystal lies 56 meV per atom above another structure of this formula, one built by analogy with a form of Sr₃TeO₆, in space group P-1."]}, "run_times": {"this_property": ["r²SCAN relaxation in a fixed cell for the elastic constants, 3 runs (10 atoms, 5×5×5 k-mesh): from 9 s (2 steps) to 22 s (4 steps) on 4 vCPUs (Intel Xeon), summing to 53 s."]}}